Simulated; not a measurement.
{"formula": "GdAuAs2", "space_group": "Pnma", "property": "magnetic ground state among collinear orders", "method": {"name": "r²SCAN", "program": "dft", "known_error": "On compounds whose moments are Gd's in our tests, it told rightly whether a magnet has a net moment or is an antiferromagnet in 74 of 88, and gave a net moment to 14 of the 68 antiferromagnets. Its competing phases and elements may have used any of our builds. Put on one zero, their energies agreed within 0.13 meV per atom in nine of ten, but about one magnetic run in fifty ended in another state."}, "notes": ["The moments are spins alone, and a site's is that within a sphere whose radius is about 0.4 of its atom's shortest bond.", "The values with spin–orbit coupling rest on a further run, with no atom moved and the spins started along c. All the others leave it out.", "r²SCAN can choose the wrong magnetic order in a metal."], "caution": "Some of these results are doubtful; see the notes after them.", "values": {"magnetic_order": "antiferromagnetic", "kind_of_order_is_decided_in_this_method": true, "net_moment_μB_per_formula_unit": 0.0, "site_moments_μB": {"Gd": [7.04, -7.04]}, "with_spin_orbit": {"sizes_of_spin_moments_μB": {"Gd": 7.01}}, "without_it_on_the_same_k_points": {"sizes_of_spin_moments_μB": {"Gd": 7.04}}, "list_of_orders": [{"order": "the ground state's order (spins opposed in half of the Gd–Gd pairs at 4.03 Å, none at 5.50 Å and half at 6.18 Å)", "energy_meV_per_magnetic_atom": -7.0}, {"order": "spins opposed in half of the Gd–Gd pairs at 4.03 Å, all at 5.50 Å and half at 6.18 Å", "energy_meV_per_magnetic_atom": -5.9}, {"order": "spins opposed in none of the Gd–Gd pairs at 4.03 Å, all at 5.50 Å and none at 6.18 Å", "energy_meV_per_magnetic_atom": -3.9}, {"order": "spins opposed in all of the Gd–Gd pairs at 4.03 Å, all at 5.50 Å and half at 6.18 Å", "energy_meV_per_magnetic_atom": -1.6}, {"order": "parallel spins", "energy_meV_per_magnetic_atom": 0}]}, "structure": {"cell": {"a": 20.708, "b": 3.992, "c": 4.069}, "sites": [["Gd", "4c", 0.116, 0.25, 0.2266], ["Au", "4c", 0.2435, 0.25, 0.6637], ["As", "4c", 0.0023, 0.25, 0.6995], ["As", "4c", 0.3443, 0.25, 0.2348]], "relaxed_in": "r²SCAN", "starting_structure": "a calculated one from the Materials Project"}, "ground_state": {"method": "r²SCAN", "program": "dft", "energy_above_hull_meV_per_atom": 68}, "notes_on_the_results": {"notes": ["By their coarse meshes of k-points, the list's energies can be several meV off.", "The crystal's relaxation began in space group Cmce with 16 atoms in the primitive cell, and didn't keep that symmetry.", "Spins are parallel out to 3.99 Å, and opposed in all of the Gd–Gd pairs at 4.07 Å and in none at 5.52 Å.", "This is the lowest state found from 11 collinear starts. The list's distances and energies, per Gd, are from rougher runs with fewer k-points, on the structure to which parallel spins first relaxed. With the two compared states relaxed and with the full k-points, this state lies 7.4 meV per Gd below parallel spins. The list leaves out further states, from −1.1 up.", "Parallel spins gain 13.1 meV per Gd by a distortion that changes the crystal's symmetry, to which an opposed order led, and the comparison allows for that."]}}